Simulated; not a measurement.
{"formula": "ZrCuGa", "space_group": "P6_3/mmc", "property": "orbital make-up of the electronic states", "method": {"name": "r²SCAN, with Löwdin's projections of the states", "program": "our DFT code", "known_error": "In our tests on 61 crystals, our DFT code and VASP agreed within 0.05 eV on a centre and 1 point on a share nine times in ten, but another choice of orbitals often changes a share by 10 to 60% of itself, and typically moves a centre by 0.1 eV, or by 0.3 for an early metal's d and 0.7 for a metal's p."}, "notes": ["Our DFT code projects the states on free atoms' orbitals, made orthogonal by Löwdin's method, and our own script averages over energy, so counts and shares are approximate.", "A shell's centre is the mean energy of the middle 80% of its filled states, over all its element's atoms, and its marks are the means around their 10% and 90% points. Its count includes its share of the bonds, so a formally empty shell has one too.", "Energies are from the Fermi level, and states are counted down to −12 eV, or −17 for Zr 4d, Ga 4s and Ga 4p. A shell may have gaps between its marks, so its centre is a mean and needn't be a level. Weight in a distant band can pull a mark far out, and the centre too.", "Densities of states are of both spins, and are converged to about 5%, except beside narrow peaks and in dips. Those at the Fermi level are averaged over about 0.1 eV, so beside a steep edge they take in its tail.", "The rest of the states lies in shells that aren't named, such as most elements' outer s, or in no orbital, as between the atoms. Most metals' empty p shells aren't projected on, so their neighbours' counts and shares take in part of that weight.", "The remaining notes are on the crystal's structure and ground state.", "A real form can lie above another if it is made at high pressure or temperature. DFT can also misrank two forms, as r²SCAN puts rutile above anatase, and hcp Co above bcc."], "structure": {"cell": {"a": 4.195, "c": 6.484}, "sites": [["Zr", "2a", 0, 0, 0], ["Cu", "2c", "1/3", "2/3", 0.25], ["Ga", "2d", "1/3", "2/3", 0.75]], "relaxed_in": "r²SCAN", "starting_structure": "a calculated one from the Materials Project"}, "values": {"filled_shells": {"Zr 4d": {"electrons_per_atom": 3.1, "centre_eV": -1.97, "lower_mark_eV": -5.6, "upper_mark_eV": -0.2}, "Cu 3d": {"electrons_per_atom": 9.6, "centre_eV": -3.29, "lower_mark_eV": -4.0, "upper_mark_eV": -2.4}, "Ga 4s": {"electrons_per_atom": 1.2, "centre_eV": -6.78, "lower_mark_eV": -8.3, "upper_mark_eV": -2.7}, "Ga 4p": {"electrons_per_atom": 2.7, "centre_eV": -2.45, "lower_mark_eV": -5.2, "upper_mark_eV": -0.5}}, "states_at_the_fermi_level_per_eV_per_atom": 0.74, "mean_states_per_eV_per_atom_in_ranges_from_the_fermi_level": {"−1.5 to 0 eV": 0.7, "−0.3 to 0 eV": 0.91, "0 to 0.3 eV": 0.48, "0 to 1.5 eV": 0.37}, "shares_at_the_fermi_level_percent": {"Zr 4d": 63, "Ga 4p": 20, "Cu 3d": 12, "the rest": 5}, "states_at_the_fermi_level_per_eV_per_atom_of_its_element": {"Zr 4d": 1.4, "Cu 3d": 0.28, "Ga 4s": 0.005, "Ga 4p": 0.44}}, "ground_state": {"method": "r²SCAN", "program": "our DFT code", "energy_above_hull_meV_per_atom": 25, "magnetic_order": "none"}, "notes_on_the_results": {"notes": ["Within 1.5 eV of the Fermi level the density of states, per eV and atom and averaged over about 0.1 eV, is highest (0.92) at −0.20 eV. It stays above half of that from −1.98 to +0.13 eV. Within 1.5 eV of the Fermi level it is lowest (0.28) at +1.05 eV.", "The remaining notes are on the crystal's structure and ground state.", "The crystal lies 25 meV per atom above another structure of this formula, one built by analogy with a form of ZrAuGa, in space group P-6m2."]}, "run_times": {"this_property": ["Our DFT code, r²SCAN single point with density of states (6 atoms, 600 k-points, 3,240-point k-mesh for the density of states): 14 s on 4 vCPUs (AMD EPYC)."]}}